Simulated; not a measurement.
{"material": "amorphous Al₈₄Ta₁₆ oxide", "family": "amorphous high-κ oxides", "design": {"base": "Al", "second": "Ta", "second_percent": 16, "third": null, "third_percent": 0, "fourth": null, "fourth_percent": 0, "nitrogen": 0}, "nominal_atomic_percent": {"Al": 31.58, "O": 62.41, "Ta": 6.02}, "method": "One cell of this glass, which learned potentials quenched from the melt and DFT then relaxed. One cell's values scatter about the glass's. Springs kept the hot anions from pairing. So fast a quench leaves more disorder than a real glass has, and the composition may really crystallise or unmix. VASP then calculated the cells in r²SCAN+rVV10 at one k-point, without spin. A cell counts as relaxed if no force is over 0.15 eV/Å. A learned potential proposes how the ions follow a strain or a field, and directions in which it slides are pinned. That can leave one cell's modulus a fifth too high. The moduli are Voigt's averages, an upper bound. Neighbours are counted within 1.32 times the cation's usual distance to its three nearest anions, and their means are over the cations. The mean bond length averages each kind of bond's median. The formation energy is from the elements' crystals and molecules, whose runs had their own cutoff and k-meshes, with no correction. The electrons' responses are plain r²SCAN's. The spectrum is of independent electrons on a finer mesh, with the empty bands raised by HSE06's shift. Tauc's line is fitted where α is 30,000 to 200,000 per cm, and no gap is given where it ends well below the cells' lowest transitions. The index is at 633 nm, from ε∞ in a finite field, with that spectrum's dispersion.", "check_against_measurements": {"summary": "Against measurements on dense films and bulk glasses of oxides and oxynitrides, this method's mean error, and its root-mean-square error in a change, were: density 1% low and 5% (45 cases); Young's modulus 18% low and 21% (29 cases); index 1% high and 3% (34 cases); dielectric constant κ 3% low and 37% (76 cases); Tauc gap 13% low and 23% (31 cases, and 1 with no value). Over amorphous materials of all sorts, they were 1% high and 2% for 50 bond lengths, and 1% high and 13% for 53 coordination numbers. No formation energy or thermal conductivity was compared.", "properties": {"density": {"bar": "met", "least_change_taken_as_resolved": "12%"}, "Young's modulus": {"bar": "missed, with an error in a change of 21% (23% among films), against a bar of 11% and 64% for predicting no change", "least_change_taken_as_resolved": "26%"}, "refractive index": {"bar": "missed, with an error in a change of 4.1% among films, against a bar of 3.5% and 19% for predicting no change", "least_change_taken_as_resolved": "7%"}, "dielectric constant κ": {"bar": "missed, with an error in a change of 37% (45% among films), against a bar of 15% and 90% for predicting no change", "least_change_taken_as_resolved": "57%"}, "Tauc gap": {"bar": "missed, with an error in a change of 23%, against a bar of 9% and 39% for predicting no change", "least_change_taken_as_resolved": "26%"}, "mean bond length": {"bar": "missed, with an error in a change of 2.7% among films, against a bar of 2% and 22% for predicting no change", "least_change_taken_as_resolved": "4%"}, "mean coordination number": {"bar": "missed, with an error in a change of 13% (15% among films), against a bar of 10% and 69% for predicting no change", "least_change_taken_as_resolved": "17%"}}}, "atoms_in_the_cell": {"Al": 32, "O": 63, "Ta": 6}, "density_g_per_cm3": 4.252, "youngs_modulus_gpa": 154.88, "mean_coordination": 4.842, "mean_bond_length_angstrom": 1.839, "formation_energy_ev_per_atom": -3.204, "static_dielectric_constant": 10.268, "refractive_index": 1.763, "tauc_gap_ev": 4.982, "bulk_modulus_gpa": 120.996, "shear_modulus_gpa": 60.187, "electronic_dielectric_constant": 3.042, "hse06_gap_between_levels_at_gamma_ev": 4.546, "failures": [], "structure_from_the_learned_potential": {"cubic_cell_side_angstrom": 10.499, "positions_angstrom": {"Al": [[10.389, 6.143, 0.166], [7.591, 4.542, 5.758], [5.24, 0.799, 7.485], [0.623, 8.12, 2.2], [9.652, 8.488, 6.204], [2.808, 6.6, 0.435], [8.534, 7.304, 8.56], [6.054, 8.599, 7.782], [3.547, 8.673, 2.638], [2.188, 1.504, 2.566], [4.667, 5.571, 2.067], [9.038, 5.858, 3.033], [5.139, 0.618, 1.645], [2.07, 1.369, 8.659], [9.77, 0.443, 1.222], [5.197, 3.792, 4.18], [7.374, 6.52, 0.526], [8.31, 0.246, 5.854], [7.301, 9.501, 10.474], [4.053, 9.377, 9.946], [4.449, 3.068, 8.914], [1.392, 4.199, 9.335], [9.497, 0.456, 8.692], [6.224, 5.51, 8.038], [3.659, 6.414, 8.366], [1.253, 4.23, 3.662], [1.583, 10.226, 0.294], [9.199, 3.807, 1.138], [6.407, 3.535, 1.143], [7.589, 2.886, 8.697], [3.578, 3.269, 1.216], [8.337, 8.867, 3.17]], "O": [[4.614, 4.745, 8.371], [3.641, 1.496, 1.572], [7.429, 6.127, 9.307], [8.766, 9.293, 4.895], [3.35, 5.007, 1.005], [4.952, 3.685, 2.452], [8.877, 5.774, 1.198], [0.527, 0.748, 9.458], [8.601, 0.218, 10.247], [2.301, 0.84, 4.169], [9.384, 2.131, 1.837], [9.054, 1.677, 5.047], [1.91, 8.422, 3.363], [1.208, 3.105, 5.112], [3.681, 1.852, 7.667], [6.218, 5.687, 6.167], [4.912, 9.779, 8.342], [1.906, 5.732, 4.307], [3.555, 7.68, 9.716], [7.391, 4.196, 7.556], [4.917, 5.59, 3.897], [6.848, 0.591, 4.223], [6.522, 1.693, 1.934], [9.407, 10.023, 7.183], [6.688, 0.124, 6.61], [5.597, 10.017, 0.332], [9.616, 7.582, 3.022], [4.7, 10.079, 3.041], [2.562, 2.892, 9.628], [6.024, 8.361, 6.02], [8.663, 7.244, 6.86], [6.173, 5.46, 1.169], [7.445, 8.752, 8.859], [7.788, 3.766, 2.424], [6.664, 8.371, 3.611], [9.961, 7.24, 9.46], [7.604, 8.182, 1.096], [1.179, 6.797, 1.176], [1.315, 1.41, 6.962], [4.287, 0.378, 5.801], [0.594, 3.81, 7.823], [4.002, 7.183, 1.839], [1.02, 0.946, 1.475], [8.63, 10.488, 2.533], [6.011, 2.094, 8.435], [9.329, 4.281, 5.734], [2.191, 3.261, 2.55], [0.087, 4.359, 0.026], [0.153, 9.3, 0.988], [0.796, 8.067, 5.832], [6.802, 3.288, 4.712], [10.209, 4.58, 2.954], [7.825, 3.377, 10.395], [2.184, 5.743, 9.309], [2.776, 0.001, 9.474], [8.969, 2.003, 7.902], [5.009, 3.092, 0.083], [4.167, 8.097, 4.439], [3.927, 3.128, 5.147], [7.716, 5.958, 4.22], [3.079, 6.779, 6.719], [5.364, 7.058, 8.144], [2.987, 9.404, 1.095]], "Ta": [[7.981, 1.955, 3.226], [2.326, 7.321, 5.123], [10.269, 2.895, 6.455], [6.047, 6.888, 4.716], [5.573, 9.868, 4.789], [2.773, 1.778, 5.686]]}}, "structure_relaxed_by_dft": {"cubic_cell_side_angstrom": 10.491, "positions_angstrom": {"Al": [[10.388, 6.138, 0.17], [7.581, 4.542, 5.763], [5.227, 0.799, 7.476], [0.627, 8.117, 2.2], [9.646, 8.487, 6.196], [2.811, 6.595, 0.433], [8.538, 7.298, 8.551], [6.053, 8.603, 7.775], [3.552, 8.671, 2.635], [2.187, 1.501, 2.564], [4.664, 5.567, 2.064], [9.038, 5.852, 3.035], [5.137, 0.619, 1.638], [2.059, 1.37, 8.648], [9.763, 0.446, 1.217], [5.189, 3.796, 4.183], [7.373, 6.51, 0.529], [8.291, 0.244, 5.837], [7.293, 9.491, 10.467], [4.047, 9.373, 9.938], [4.442, 3.064, 8.91], [1.39, 4.2, 9.33], [9.484, 0.448, 8.685], [6.222, 5.511, 8.038], [3.663, 6.411, 8.36], [1.249, 4.221, 3.663], [1.581, 10.221, 0.292], [9.195, 3.806, 1.145], [6.405, 3.52, 1.15], [7.583, 2.883, 8.696], [3.579, 3.268, 1.218], [8.331, 8.855, 3.162]], "O": [[4.614, 4.741, 8.367], [3.641, 1.497, 1.573], [7.427, 6.126, 9.301], [8.754, 9.282, 4.887], [3.353, 5.002, 1.0], [4.95, 3.68, 2.454], [8.877, 5.768, 1.197], [0.521, 0.739, 9.452], [8.586, 0.22, 10.242], [2.303, 0.827, 4.161], [9.379, 2.131, 1.824], [9.058, 1.675, 5.049], [1.916, 8.42, 3.36], [1.2, 3.098, 5.107], [3.674, 1.851, 7.657], [6.216, 5.686, 6.167], [4.899, 9.772, 8.333], [1.9, 5.722, 4.299], [3.557, 7.677, 9.707], [7.39, 4.195, 7.559], [4.893, 5.586, 3.894], [6.861, 0.59, 4.237], [6.513, 1.691, 1.94], [9.395, 10.018, 7.173], [6.674, 0.111, 6.61], [5.595, 10.01, 0.328], [9.613, 7.574, 3.017], [4.708, 10.072, 3.034], [2.559, 2.892, 9.61], [6.02, 8.354, 6.015], [8.661, 7.232, 6.849], [6.177, 5.449, 1.176], [7.447, 8.744, 8.853], [7.785, 3.761, 2.428], [6.659, 8.361, 3.598], [9.96, 7.235, 9.456], [7.597, 8.173, 1.098], [1.183, 6.793, 1.179], [1.301, 1.414, 6.962], [4.274, 0.376, 5.793], [0.581, 3.823, 7.824], [4.006, 7.18, 1.836], [1.017, 0.943, 1.479], [8.625, 10.483, 2.533], [6.006, 2.091, 8.423], [9.317, 4.288, 5.726], [2.192, 3.258, 2.551], [0.09, 4.356, 0.034], [0.15, 9.294, 0.988], [0.803, 8.083, 5.83], [6.788, 3.289, 4.718], [10.203, 4.57, 2.947], [7.817, 3.374, 10.392], [2.187, 5.741, 9.304], [2.78, 0.017, 9.473], [8.959, 2.0, 7.899], [5.007, 3.081, 0.083], [4.174, 8.096, 4.434], [3.916, 3.141, 5.153], [7.705, 5.949, 4.204], [3.093, 6.766, 6.707], [5.366, 7.061, 8.134], [2.987, 9.398, 1.093]], "Ta": [[7.984, 1.951, 3.226], [2.325, 7.313, 5.119], [10.249, 2.897, 6.457], [6.041, 6.88, 4.706], [5.566, 9.856, 4.79], [2.763, 1.783, 5.677]]}}, "run_times": ["melt and quench on the learned potential PET-MAD-S 1.6 (with VASP's single points, to correct its pressure), 6 runs (101 atoms): 4,633 to 6,693 s each on 4 vCPUs (AMD EPYC).", "r²SCAN+rVV10 relaxation in VASP, 6 runs (101 atoms): 295 to 551 s each on 16 vCPUs (AMD EPYC).", "r²SCAN response to a field in VASP, 4 runs (101 atoms): 773 to 1,557 s each on 16 vCPUs (AMD EPYC, Intel Xeon).", "r²SCAN+rVV10 force constants in VASP, 4 runs (101 atoms): 485 to 791 s each on 16 vCPUs (AMD EPYC).", "r²SCAN+rVV10 elastic constants in VASP, 6 runs (101 atoms): 489 to 1,296 s each on 16 vCPUs (AMD EPYC, Intel Xeon).", "HSE06 levels in VASP, 4 runs (101 atoms): 134 to 227 s each on 16 vCPUs (AMD EPYC, Intel Xeon).", "r²SCAN optical spectrum in VASP, 4 runs (101 atoms): 430 to 636 s each on 16 vCPUs (AMD EPYC)."]}